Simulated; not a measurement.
{"formula": "Sr2Cu15Zn2", "space_group": "R-3m", "property": "electric field gradients and quadrupole couplings", "method": {"name": "r²SCAN", "program": "dft", "known_error": "In our tests on 74 crystals, 83 quadrupole couplings of various elements lay typically 10% from the measured ones, and within 25% four times in five, though small ones can be far off."}, "notes": ["The gradients are for atoms at rest. Vzz is the tensor's principal value of largest size. A coupling is the size of eQVzz/h, for the isotope's tabulated quadrupole moment Q (Stone, IAEA, INDC(NDS)-0833, 2021). A site's number counts its element's sites in the structure's order."], "caution": "Some of these results are doubtful; see the notes after them.", "structure": {"cell": {"a": 8.651, "c": 12.604}, "sites": [["Sr", "6c", 0, 0, 0.3483], ["Cu", "9d", 0.5, 0, 0.5], ["Cu", "18f", 0.2897, 0, 0], ["Cu", "18h", 0.1625, 0.8375, 0.1758], ["Zn", "6c", 0, 0, 0.0987]], "relaxed_in": "r²SCAN", "starting_structure": "a calculated one from the Alexandria database"}, "values": {"sites": {"Sr": {"Vzz_1e21_V_per_m2": 2.93, "asymmetry": 0.0, "isotope": "87Sr", "quadrupole_coupling_size_MHz": 21.6, "highest_NQR_line_MHz": 3.6}, "Cu1": {"Vzz_1e21_V_per_m2": 3.25, "asymmetry": 0.83, "Vzz_axis": "at 60° to its shortest bond (to Cu)", "isotope": "63Cu", "quadrupole_coupling_size_MHz": 17.3, "highest_NQR_line_MHz": 9.59}, "Cu2": {"Vzz_1e21_V_per_m2": -3.91, "asymmetry": 0.13, "Vzz_axis": "at 23° to its shortest bond (to Cu)", "isotope": "63Cu", "quadrupole_coupling_size_MHz": 20.8, "highest_NQR_line_MHz": 10.4}, "Cu3": {"Vzz_1e21_V_per_m2": -4.93, "asymmetry": 0.66, "Vzz_axis": "at right angles to c", "isotope": "63Cu", "quadrupole_coupling_size_MHz": 26.2, "highest_NQR_line_MHz": 14.0}, "Zn": {"Vzz_1e21_V_per_m2": 2.71, "asymmetry": 0.0, "isotope": "67Zn", "quadrupole_coupling_size_MHz": 8.0, "highest_NQR_line_MHz": 2.4}}}, "ground_state": {"method": "r²SCAN", "program": "dft", "energy_above_hull_meV_per_atom": 28, "magnetic_order": "none"}, "notes_on_the_results": {"notes": ["By Löwdin's projections, Cu1's d orbitals hold 9.78 electrons, and dxy + dx²−y² − (dxz + dyz)/2 − dz² is −0.01, with z along the axis of Vzz; Cu2's d orbitals hold 9.80 electrons, and dxy + dx²−y² − (dxz + dyz)/2 − dz² is +0.01, with z along the axis of Vzz; Cu3's d orbitals hold 9.78 electrons, and dxy + dx²−y² − (dxz + dyz)/2 − dz² is +0.02, with z along the axis of Vzz. These counts move charge from anions to cations, so they compare only between sites with like neighbours, and to about 0.03 electron. A positive imbalance makes Vzz more positive, but uneven p orbitals, which aren't counted, often outweigh it.", "At Sr and Zn, a coarser mesh of k-points may change the gradient by up to a quarter, or by 0.04 × 10²¹ V/m² where it is small.", "Where the asymmetry is near 1, Vzz's sign and axis say little."]}, "run_times": {"this_property": ["r²SCAN single point with electric field gradients, 2 runs (19 atoms): 16 s (400 k-points) and 72 s (864 k-points) on 16 vCPUs.", "r²SCAN single point (19 atoms, 400 k-points): 55 s on 16 vCPUs (Intel Xeon).", "Together these used 38 vCPU-minutes."]}}